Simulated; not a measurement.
{"formula": "V3As2O9", "space_group": "P4bm", "property": "band gap", "method": {"name": "HSE06, without phonons or spin–orbit coupling", "program": "dft", "known_error": "In our tests on seven magnetic oxides of Ti or V, HSE06's gap was 0.9 to 2.2 eV wider than the measured one."}, "notes": ["Whether the gap is direct is judged in the zone of the magnetic cell, which is twice as large as the crystal's primitive cell and folds its bands.", "Excitations within a partly filled d shell can absorb light far below this gap.", "The remaining notes are on the crystal's structure and ground state.", "r²SCAN+U+rVV10 can choose the wrong magnetic order, or give one to a crystal that really has none.", "A U can give moments to a compound with one d electron that really has none, as it does the metal SrVO₃, and VO₂, whose ions really pair."], "caution": "The crystal's structure or ground state is in some doubt; see the notes after the results.", "structure": {"cell": {"a": 9.048, "c": 4.178}, "sites": [["V", "2a", 0, 0, 0], ["V", "4c", 0.1136, 0.6136, 0.061], ["As", "4c", 0.298, 0.798, 0.6941], ["O", "2a", 0, 0, 0.3847], ["O", "4c", 0.1182, 0.6182, 0.4488], ["O", "4c", 0.4031, 0.9031, 0.9775], ["O", "8d", 0.1245, 0.8207, 0.9101]], "relaxed_in": "r²SCAN+U+rVV10 (U = 1 eV on V)", "starting_structure": "a calculated one from the Materials Project"}, "values": {"band_gap_eV": 3.71, "gap_type": "indirect", "least_direct_gap_eV": 3.87, "sizes_of_the_largest_moments_within_atomic_spheres_μB": {"V": 0.72, "O": 0.11}}, "ground_state": {"method": "r²SCAN+U+rVV10", "program": "dft", "energy_above_hull_meV_per_atom": 28, "band_gap_eV": 2.2, "magnetic_order": "antiferromagnetic", "kind_of_order_is_decided_in_this_method": false}, "notes_on_the_results": {"notes": ["The remaining notes are on the crystal's structure and ground state.", "The crystal lies 28 meV per atom above another structure of this formula, one from the Materials Project in space group Cm.", "The magnetic order is undecided, since the lowest states are too close to rank with confidence."]}, "run_times": {"this_property": ["HSE06 single point with band energies (56 atoms, 10 k-points, bands at 7 k-points, spin-polarised): 4.2 min on 32 vCPUs (AMD EPYC)."]}}